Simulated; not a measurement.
{"formula": "CeNiC2", "space_group": "Amm2", "property": "formation and cohesive energy", "units": {"formation energy": "eV per atom", "cohesive energy": "eV per atom"}, "notes": ["These energies are for 0 K, without zero-point motion, and without spin–orbit coupling unless their method names it.", "The starting structure is a calculated one from the Materials Project, with 4 atoms in the primitive cell.", "Each ground state has the lowest of a few collinear magnetic orders, which needn't be the real crystal's.", "A method without structure_from relaxed the crystal itself. Its time sums all of its runs on this crystal, with any search of magnetic orders. A method with structure_from starts from that ground state, whose runs its time leaves out, and so does one with relaxed_again_from, which then relaxes the crystal by its own method. Runs on elements and free atoms, which many crystals share, are mostly left out too. Machines differ, so like runs' times can differ severalfold. K-points are counted before symmetry."], "notes_on_several_methods": [{"methods": ["B3LYP", "HSE06", "HSE06+D3", "HSEsol", "PBE0", "r²SCAN0", "r²SCANh"], "note": "Elemental Ni's magnetic order and energy are in doubt, since its d orbitals have several states. In our tests in HSE06, a ferromagnet of lower symmetry lay 0.05 eV per atom below the cubic one that was compared."}], "calculated": {"the local density approximation": [{"method": "LDA", "program": "our DFT code", "notes": ["Its PAW files were made for PBE, and in tests two programs' LDA formation energies typically differed by 0.01 eV per atom, and by 0.02 in oxides."], "values": {"formation energy": -0.251}, "magnetic_order": "none", "vCPU_hours": 0.87, "longest_run": "Our DFT code, LDA relaxation (4 atoms, 800 k-points, spin-polarised, 7 steps): 2.0 min on 4 vCPUs (AMD EPYC)"}], "GGAs": [{"method": "BLYP", "program": "our DFT code", "values": {"formation energy": -0.25}, "magnetic_order": "antiferromagnetic", "vCPU_hours": 4.1, "longest_run": "Our DFT code, BLYP single point (16 atoms, 144 k-points, spin-polarised, light settings): 2.9 min on 4 vCPUs (Intel Xeon)"}, {"method": "PBE", "program": "our DFT code", "values": {"formation energy": -0.231}, "magnetic_order": "antiferromagnetic, undecided", "vCPU_hours": 2.4, "longest_run": "Our DFT code, PBE relaxation (4 atoms, 4,536 k-points, spin-polarised, 5 steps): 2.3 min on 16 vCPUs (Intel Xeon)"}, {"method": "PBEsol", "program": "our DFT code", "values": {"formation energy": -0.252}, "magnetic_order": "none", "vCPU_hours": 1.2, "longest_run": "Our DFT code, PBEsol relaxation (4 atoms, 4,050 k-points, 6 steps): 2.4 min on 16 vCPUs (Intel Xeon)"}, {"method": "revPBE", "program": "our DFT code", "values": {"formation energy": -0.216}, "magnetic_order": "antiferromagnetic", "vCPU_hours": 2.7, "longest_run": "Our DFT code, revPBE single point (16 atoms, 160 k-points, spin-polarised, light settings): 3.2 min on 4 vCPUs (AMD EPYC)"}, {"method": "RPBE", "program": "our DFT code", "values": {"formation energy": -0.213}, "magnetic_order": "antiferromagnetic", "vCPU_hours": 2.5, "longest_run": "Our DFT code, RPBE relaxation (4 atoms, 4,032 k-points, spin-polarised, 7 steps): 2.8 min on 16 vCPUs (Intel Xeon)"}], "GGAs with dispersion forces": [{"method": "BEEF-vdW", "program": "VASP 6.6.1", "values": {"formation energy": -0.234}, "magnetic_order": "antiferromagnetic"}, {"method": "PBE+D3", "program": "our DFT code", "values": {"formation energy": -0.222}, "magnetic_order": "antiferromagnetic, undecided", "vCPU_hours": 3.5, "longest_run": "Our DFT code, PBE+D3 relaxation (4 atoms, 4,050 k-points, spin-polarised, 7 steps): 3.0 min on 16 vCPUs (Intel Xeon)"}, {"method": "revPBE+D3", "program": "our DFT code", "values": {"formation energy": -0.2}, "magnetic_order": "antiferromagnetic, undecided", "vCPU_hours": 2.8, "longest_run": "Our DFT code, revPBE+D3 relaxation (4 atoms, 4,050 k-points, spin-polarised, 7 steps): 2.8 min on 16 vCPUs (Intel Xeon)"}, {"method": "vdW-DF-cx", "program": "VASP 6.6.1", "values": {"formation energy": -0.282}, "magnetic_order": "none, undecided"}, {"method": "vdW-DF2", "program": "VASP 6.6.1", "values": {"formation energy": -0.268}, "magnetic_order": "ferromagnetic, undecided"}], "meta-GGAs": [{"method": "LAK", "program": "VASP 6.6.1", "values": {"formation energy": -0.248}, "magnetic_order": "antiferromagnetic"}, {"method": "revTPSS", "program": "VASP 6.6.1", "notes": ["In our tests this functional took one or more elements, which it isn't run on, to energies that seem too low by over 0.1 eV per atom. A compound could do the same."], "values": {"formation energy": -0.258}, "magnetic_order": "antiferromagnetic, undecided"}, {"method": "r²SCAN", "program": "our DFT code", "values": {"formation energy": -0.338, "cohesive energy": 6.3}, "magnetic_order": "antiferromagnetic, undecided", "vCPU_hours": 3.8, "longest_run": "Our DFT code, r²SCAN single point (8 atoms, 300 k-points, spin-polarised, light settings): 7.1 min on 4 vCPUs (Intel Xeon)"}, {"method": "r²SCAN", "program": "VASP 6.6.1", "values": {"formation energy": -0.341, "cohesive energy": 6.3}, "magnetic_order": "antiferromagnetic, undecided"}, {"method": "r²SCAN+D3", "program": "our DFT code", "values": {"formation energy": -0.326}, "magnetic_order": "antiferromagnetic, undecided", "vCPU_hours": 4.4, "longest_run": "Our DFT code, r²SCAN+D3 single point (16 atoms, 160 k-points, spin-polarised, light settings): 5.6 min on 16 vCPUs (Intel Xeon)"}, {"method": "r²SCAN+D4", "program": "our DFT code", "values": {"formation energy": -0.339}, "magnetic_order": "antiferromagnetic, undecided", "vCPU_hours": 3.2, "longest_run": "Our DFT code, r²SCAN+D4 relaxation (4 atoms, 4,032 k-points, spin-polarised, 10 steps): 3.7 min on 16 vCPUs (AMD EPYC)"}, {"method": "r²SCAN+rVV10", "program": "our DFT code", "values": {"formation energy": -0.341, "cohesive energy": 6.51}, "magnetic_order": "antiferromagnetic, undecided", "vCPU_hours": 3.9, "longest_run": "Our DFT code, r²SCAN+rVV10 relaxation (4 atoms, 4,032 k-points, spin-polarised, 10 steps): 3.5 min on 16 vCPUs (AMD EPYC)"}], "hybrid functionals": [{"method": "B3LYP", "program": "our DFT code", "notes": ["Elemental Ce has several states of the f electrons in B3LYP, and we haven't checked that the lowest is found. So a formation energy is less sure than usual."], "values": {"formation energy": -0.347}, "magnetic_order": "ferromagnetic, undecided", "vCPU_hours": 46, "longest_run": "Our DFT code, B3LYP relaxation (8 atoms, 256 k-points, spin-polarised, 7 steps): 84 min on 16 vCPUs (Intel Xeon)", "notes_on_the_results": {"notes": ["Its formation energy is from double hcp Ce (space group P6_3/mmc, ferromagnetic in the lowest state that our search found in B3LYP; B3LYP puts this form 18 meV per atom lower than fcc Ce), ferromagnetic fcc Ni (space group Fm-3m) and graphite (space group P6_3/mmc)."]}}, {"method": "HSE06", "program": "our DFT code", "notes": ["Elemental Ce has several states of the f electrons in HSE06, and we haven't checked that the lowest is found. So a formation energy is less sure than usual."], "values": {"formation energy": -0.329}, "magnetic_order": "ferromagnetic, undecided", "vCPU_hours": 52, "longest_run": "Our DFT code, HSE06 relaxation (4 atoms, 8×8×8 k-mesh, spin-polarised, 7 steps): 91 min on 16 vCPUs (Intel Xeon)", "notes_on_the_results": {"notes": ["Its formation energy is from distorted fcc Ce (space group I4/mmm, ferromagnetic in the lowest state that our search found in HSE06), fcc Ni (space group Fm-3m, antiferromagnetic in the lowest state that our search found in HSE06, unlike the real metal) and graphite (space group P6_3/mmc)."]}}, {"method": "HSE06+D3", "program": "our DFT code", "notes": ["Elemental Ce has several states of the f electrons in HSE06+D3, and we haven't checked that the lowest is found. So a formation energy is less sure than usual."], "values": {"formation energy": -0.364}, "magnetic_order": "ferromagnetic, undecided", "vCPU_hours": 21, "longest_run": "Our DFT code, HSE06+D3 relaxation (4 atoms, 8×8×8 k-mesh, spin-polarised, 6 steps): 17 min on 16 vCPUs (AMD EPYC)", "notes_on_the_results": {"notes": ["Its formation energy is from distorted fcc Ce (space group I4/mmm, ferromagnetic in the lowest state that our search found in HSE06+D3), ferromagnetic fcc Ni (space group Fm-3m) and graphite (space group P6_3/mmc)."]}}, {"method": "HSEsol", "program": "our DFT code", "notes": ["Elemental Ce has several states of the f electrons in HSEsol, and we haven't checked that the lowest is found. So a formation energy is less sure than usual."], "values": {"formation energy": -0.366}, "magnetic_order": "ferromagnetic, undecided", "vCPU_hours": 24, "longest_run": "Our DFT code, HSEsol relaxation (8 atoms, 256 k-points, spin-polarised, 7 steps): 26 min on 16 vCPUs (Intel Xeon)", "notes_on_the_results": {"notes": ["Its formation energy is from fcc Ce (space group Fm-3m, ferromagnetic in the lowest state that our search found in HSEsol), ferromagnetic fcc Ni (space group Fm-3m) and graphite (space group P6_3/mmc)."]}}, {"method": "PBE0", "program": "our DFT code", "notes": ["Elemental Ce has several states of the f electrons in PBE0, and we haven't checked that the lowest is found. So a formation energy is less sure than usual."], "values": {"formation energy": -0.34}, "magnetic_order": "antiferromagnetic, undecided", "vCPU_hours": 38, "longest_run": "Our DFT code, PBE0 relaxation (8 atoms, 256 k-points, spin-polarised, 7 steps): 47 min on 16 vCPUs (AMD EPYC)", "notes_on_the_results": {"notes": ["Its formation energy is from double hcp Ce (space group P6_3/mmc, ferromagnetic in the lowest state that our search found in PBE0; PBE0 puts this form 16 meV per atom lower than fcc Ce), fcc Ni (space group Fm-3m, antiferromagnetic in the lowest state that our search found in PBE0, unlike the real metal) and graphite (space group P6_3/mmc)."]}}, {"method": "r²SCAN0", "program": "our DFT code", "notes": ["Elemental Ce has several states of the f electrons in r²SCAN0, and we haven't checked that the lowest is found. So a formation energy is less sure than usual."], "values": {"formation energy": -0.367}, "magnetic_order": "antiferromagnetic, undecided", "vCPU_hours": 43, "longest_run": "Our DFT code, r²SCAN0 relaxation (8 atoms, 256 k-points, spin-polarised, 7 steps): 57 min on 16 vCPUs (AMD EPYC)", "notes_on_the_results": {"notes": ["Its formation energy is from distorted fcc Ce (space group I4/mmm, ferromagnetic in the lowest state that our search found in r²SCAN0), fcc Ni (space group Fm-3m, antiferromagnetic in the lowest state that our search found in r²SCAN0, unlike the real metal) and graphite (space group P6_3/mmc)."]}}, {"method": "r²SCANh", "program": "our DFT code", "notes": ["Elemental Ce has several states of the f electrons in r²SCANh, and we haven't checked that the lowest is found. So a formation energy is less sure than usual."], "values": {"formation energy": -0.391}, "magnetic_order": "ferromagnetic, undecided", "vCPU_hours": 23, "longest_run": "Our DFT code, r²SCANh relaxation (4 atoms, 8×8×8 k-mesh, spin-polarised, 6 steps): 19 min on 16 vCPUs (AMD EPYC)", "notes_on_the_results": {"notes": ["Its formation energy is from double hcp Ce (space group P6_3/mmc, ferrimagnetic in the lowest state that our search found in r²SCANh; r²SCANh puts this form 228 meV per atom lower than fcc Ce), ferromagnetic fcc Ni (space group Fm-3m) and graphite (space group P6_3/mmc)."]}}]}, "without_a_value": [{"methods": ["SCAN in VASP"], "why": "Our set-up doesn't run it."}, {"methods": ["AM05 in VASP"], "why": "It ran, and gave no value of this that we count. Its report says: Elemental C couldn't be calculated in AM05, so there is no formation energy."}, {"methods": ["rev-vdW-DF2 in VASP", "optB86b-vdW in VASP", "optB88-vdW in VASP", "vdW-DF3-opt2 in VASP", "rVV10 in VASP", "MS2 in VASP"], "why": "It gave no result. The electrons settled in another state when the bands were calculated."}, {"methods": ["PBE+U in our DFT code"], "why": "Our set-up doesn't run it: PBE+U's Hubbard U and elements' energies were fitted to oxides, and don't hold in an alloy."}]}